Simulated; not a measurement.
{"what": "The passage of one In atom through graphene with no defect, at 4% biaxial tension.", "series": ["Metals through graphene with no defect, at 4% biaxial tension (the metal changes)", "In through graphene with no defect, under biaxial tension (the strain changes)"], "method": "Plane-wave PAW DFT in our DFT code, with a smooth cutoff about 390 eV, Gaussian smearing of 0.05 eV, a dipole correction and a search for lower electronic states at each minimum and top. Structures, and every value that names no other method, are from r²SCAN+rVV10 on a shifted 2×2 k-mesh, at its own lattice constant. The values of HSE06+rVV10, rev-vdW-DF2, RPBE are single points at those structures, and not their own minima or saddles. HSE06's rVV10 has our DFT code's own fitted damping. RPBE has no dispersion. VASP 6.6.1 repeated r²SCAN+rVV10's single points with its own PAW datasets, at 600 eV. Each value under energies includes the change that r²SCAN+rVV10 gave on a shifted 4×4 k-mesh. The periodic cell is neutral, with one guest, and the sheet free-standing, with no substrate, metal film or field. Energies are static, with no zero-point or thermal terms, and with collinear spin and no spin–orbit coupling.", "search": "The learned potential PET-MAD-S 1.6 proposed the structures: it dropped the atom on up to ten spots of each face (or of one, where they're alike) and put it at 16 random places in the sheet, all within 2.3 Å of the cell's middle, and relaxed 8 ways through, of which 1 had its minima relaxed in DFT. The minima and tops given here were then relaxed in r²SCAN+rVV10, with every atom free and the cell fixed, the tops by a climbing elastic band. The atom was also dropped on any of the usual sites that those lacked in r²SCAN+rVV10 itself. The path is the lowest over all those hops, which may be joined through copies by symmetry. Hops that looked far lower than the highest weren't climbed. No path was tried on which the atom stays behind in place of one of the sheet's, so a lower route may exist.", "lab_check": "The barriers are unchecked, as we found no measured one for a metal's passage through a known opening. Against related measurements, mostly on supported sheets or bulk crystals, r²SCAN+rVV10 missed two of our marks. Taking a top under the free atom's energy plus 0.3 eV as passable, it gave 4 of 5 reported outcomes (3 of them inferred with DFT's help), but not the only one that was blocked, Au at bilayer silica. For K on graphene it gave a binding 46% (0.46 eV) stronger, and a height just over 7% lower, than those on graphite, against marks of 25% and 7%. It met our marks on 6 bond lengths in graphene's holes (1.2% off on average; 4 are EXAFS fits of N-doped carbon powders) and on adatoms' sites and magnetism (5 of 6 right, but not Co's site).", "known_errors": "The search can miss a lower path or minimum. A second one, with other random starts and twice the effort, moved 5 of 58 random cases' barriers by over 0.1 eV: one down by 0.4 eV (53%), and four up by 8 to 14%. Another learned potential led DFT to a barrier over 0.1 eV lower in 2 of 27 (by 4 to 5%), and to such a deeper minimum in 1 of 28 (by 7% of its binding). Cells about twice as large moved 10 barriers by 0.05 eV on average (1.5% of their mean, but 45% of the smallest), and their binding energies by up to 7%, though the cases that depend most on the k-mesh weren't among them. In 4 cases VASP, on the same structures, differed by up to 0.02 eV in the barrier (at most 8%) and up to 0.13 eV in the binding energy (29% of that one).", "definitions": "A minimum counts if the guest has pulled none of the sheet's atoms from its place, or else only where no other was found. A landing is the lowest such one that an atom dropped from that side relaxed into, which can lie within the sheet, or at which the proposed paths stopped at over 0.5 Å from the middle on that side, if the way from there has the same top. A barrier is the path's top over that landing, so it leaves out the energy to get away again afterwards. The binding energy is the free atom's and the empty sheet's, less that of the deepest minimum that counts, which needn't lie on the path. A height is over the sheet's middle plane, as that lies about the atom. The solid metal is tetragonal In.", "empty_sheet": {"cell": "C72", "unstrained_lattice_constant_A": 2.455, "faces_are_alike": true, "widest_straight_channel_radius_to_the_nuclei_A": 1.47, "buckling_A": 0.0, "cell_moment_muB": {"r²SCAN+rVV10": 0.0, "HSE06+rVV10": 0.0, "rev-vdW-DF2": 0.0, "RPBE": 0.0, "r²SCAN+rVV10 in VASP": 0.0}, "work_function_of_the_upper_face_eV": 4.6}, "free_atom_moment_muB": {"r²SCAN+rVV10": 1.0, "HSE06+rVV10": 1.0, "rev-vdW-DF2": 1.0, "RPBE": 1.0, "r²SCAN+rVV10 in VASP": 1.0}, "energies": {"barrier_from_above_eV": {"r²SCAN+rVV10": 10.45, "HSE06+rVV10": 10.64, "rev-vdW-DF2": 10.56, "RPBE": 10.66, "r²SCAN+rVV10 in VASP": 10.48}, "binding_energy_eV": {"r²SCAN+rVV10": 1.3, "HSE06+rVV10": 1.3, "rev-vdW-DF2": 1.29, "RPBE": 0.73, "r²SCAN+rVV10 in VASP": 1.31}, "top_over_the_free_atom_eV": {"r²SCAN+rVV10": 9.15, "HSE06+rVV10": 9.34, "rev-vdW-DF2": 9.27, "RPBE": 9.93, "r²SCAN+rVV10 in VASP": 9.17}, "deepest_minimum_over_the_solid_metal_eV": {"r²SCAN+rVV10": 1.34}, "top_over_the_solid_metal_eV": {"r²SCAN+rVV10": 11.79}}, "agreement": {"barrier_from_above": "The 4 functionals span 0.21 eV (2% of r²SCAN+rVV10's value), and agree on the sign.", "binding_energy": "The 4 functionals span 0.57 eV (44% of r²SCAN+rVV10's value), and agree on the sign.", "top_over_the_free_atom": "The 4 functionals span 0.78 eV (9% of r²SCAN+rVV10's value), and agree on the sign."}, "rates": {"about": "log₁₀ of the passages a second of an atom at the upper landing, by Arrhenius's law with an assumed, and not calculated, attempt frequency of 10¹³ per second. It leaves out getting away on the far side, and the atom's leaving by easier ways.", "at_100_C": {"r²SCAN+rVV10": -128.1, "HSE06+rVV10": -130.7, "rev-vdW-DF2": -129.6, "RPBE": -131.0, "spread_in_decades": 2.8}, "at_400_C": {"r²SCAN+rVV10": -65.2, "HSE06+rVV10": -66.7, "rev-vdW-DF2": -66.1, "RPBE": -66.8, "spread_in_decades": 1.6}}, "landing_from_above": {"height_A": 2.39, "nearest_neighbours_A": {"C": [2.81, 2.81, 2.81, 2.81, 2.81, 2.81]}, "guest_hirshfeld_moment_muB": 0.0, "guest_bader_charge_e": 0.71, "largest_move_of_a_sheet_atom_A": 0.02, "cell_moment_muB": {"r²SCAN+rVV10": 0.0, "HSE06+rVV10": 0.79, "rev-vdW-DF2": 0.0, "RPBE": 0.0, "r²SCAN+rVV10 in VASP": 0.0}, "about_the_moments": "On so coarse a k-mesh a hybrid can give a sheet with little or no gap a false moment.", "work_function_of_the_upper_face_eV": 3.49}, "top_of_the_path": {"height_A": -1.26, "nearest_neighbours_A": {"C": [2.12, 2.13, 2.16, 2.23]}, "guest_hirshfeld_moment_muB": 0.29, "guest_bader_charge_e": 1.17, "sheet_bonds_opened": ["C–C from 1.47 to 3.05 Å", "C–C from 1.47 to 3.11 Å"], "largest_move_of_a_sheet_atom_A": 1.92, "cell_moment_muB": {"r²SCAN+rVV10": 1.0, "HSE06+rVV10": 1.0, "rev-vdW-DF2": 1.0, "RPBE": 1.0, "r²SCAN+rVV10 in VASP": 1.0}, "work_function_of_the_upper_face_eV": 4.77, "energy_of_bending_the_sheet_alone_eV": 12.23}, "path": {"about": "From above to below, in r²SCAN+rVV10, without the finer mesh. Energies count from the landing from above, and the images' include the smearing's entropy.", "steps": [{"minimum_eV": 0.0, "height_A": 2.39, "nearest_neighbours_A": {"C": [2.81, 2.81, 2.81, 2.81, 2.81, 2.81]}}, {"hop": "climbed", "top_eV": 10.29, "images_height_A": [2.39, 2.38, 1.89, 1.28, -0.15, -1.26, -2.08, -2.44, -2.39], "images_eV": [0.0, 0.32, 5.52, 8.45, 9.86, 10.3, 7.65, 0.71, 0.0], "images_cell_moment_muB": [0.0, 0.0, 0.9, 1.0, 1.0, 1.0, 1.0, 0.0, 0.0]}, {"minimum_eV": 0.0, "height_A": -2.39, "nearest_neighbours_A": {"C": [2.81, 2.81, 2.81, 2.81, 2.81, 2.81]}}]}, "structures": {"about": "Cartesian positions in Å, from r²SCAN+rVV10, of the guest and of 24 of the sheet's atoms about its way.", "cell": [[15.318, 0.0, 0.0], [-7.659, 13.265, 0.0], [0.0, 0.0, 14.0]], "empty": ["C 0.00 1.47 0.00", "C 1.28 0.74 0.00", "C -1.28 3.68 0.00", "C 0.00 2.95 0.00", "C 2.55 -2.95 0.00", "C 1.28 -0.74 0.00", "C 2.55 -1.47 0.00", "C 2.55 1.47 0.00", "C 3.83 0.74 0.00", "C 1.28 3.68 0.00", "C 2.55 2.95 0.00", "C 3.83 -0.74 0.00", "C -3.83 0.74 0.00", "C -2.55 -2.95 0.00", "C -1.28 -3.68 0.00", "C -3.83 -0.74 0.00", "C -2.55 -1.47 0.00", "C -2.55 1.47 0.00", "C -1.28 0.74 0.00", "C -2.55 2.95 0.00", "C 0.00 -2.95 0.00", "C 1.28 -3.68 0.00", "C -1.28 -0.74 0.00", "C 0.00 -1.47 0.00"], "landing_from_above": ["In 0.00 0.00 2.38", "C 0.00 1.49 -0.01", "C 1.29 0.74 -0.01", "C -1.28 3.69 0.00", "C 0.00 2.96 0.00", "C 2.56 -2.95 0.00", "C 1.29 -0.74 -0.01", "C 2.56 -1.48 0.00", "C 2.56 1.48 0.00", "C 3.83 0.74 0.01", "C 1.28 3.69 0.00", "C 2.56 2.95 0.00", "C 3.84 -0.74 0.01", "C -3.84 0.74 0.00", "C -2.56 -2.95 -0.01", "C -1.28 -3.69 -0.01", "C -3.83 -0.74 0.00", "C -2.56 -1.48 -0.01", "C -2.56 1.48 0.00", "C -1.29 0.74 -0.01", "C -2.56 2.95 0.00", "C 0.00 -2.96 0.00", "C 1.28 -3.69 0.00", "C -1.29 -0.74 -0.01", "C 0.00 -1.49 -0.01"], "top_of_the_path": ["In -0.30 -0.10 -1.69", "C 0.34 1.51 -0.41", "C 1.51 0.77 -0.03", "C -1.25 3.62 -0.23", "C 0.12 2.92 -0.23", "C 2.65 -2.98 0.14", "C 1.50 -0.78 0.03", "C 2.72 -1.51 0.18", "C 2.71 1.50 0.17", "C 3.95 0.74 0.23", "C 1.36 3.69 0.01", "C 2.65 2.97 0.11", "C 3.95 -0.75 0.23", "C -4.03 0.74 -0.07", "C -2.59 -2.94 -0.28", "C -1.25 -3.63 -0.19", "C -4.02 -0.74 -0.10", "C -2.87 -1.50 -0.62", "C -2.89 1.52 -0.55", "C -2.37 0.71 -1.53", "C -2.60 2.95 -0.25", "C 0.13 -2.93 -0.12", "C 1.36 -3.70 0.06", "C -2.35 -0.63 -1.59", "C 0.30 -1.51 -0.21"]}, "run_times": ["relaxation with r²SCAN+rVV10 in our DFT code (2 atoms): 4 s on 8 vCPUs (AMD EPYC).", "starting structures, relaxed by the learned potential PET-MAD-S 1.6 (72 atoms): 54 s on 4 vCPUs (AMD EPYC).", "r²SCAN+rVV10 relaxations in our DFT code, with searches for lower electronic states, 6 runs (72 to 73 atoms): 68 to 488 s each on 16 vCPUs (AMD EPYC, Intel Xeon).", "a search for resting places and paths, by the learned potential PET-MAD-S 1.6 (73 atoms): 772 s on 8 vCPUs (AMD EPYC).", "r²SCAN+rVV10 climbing elastic band in our DFT code, with a search for lower electronic states at its top, 2 runs (73 atoms): 905 to 1,911 s each on 16 vCPUs (AMD EPYC, Intel Xeon).", "single points in our DFT code, with searches for lower electronic states, by r²SCAN+rVV10, rev-vdW-DF2, RPBE, 4 runs (1 to 73 atoms): 323 to 627 s each on 16 vCPUs (AMD EPYC, AMD EPYC 9755, Intel Xeon).", "HSE06+rVV10 single point in our DFT code, started from r²SCAN+rVV10's, with searches for lower electronic states, 2 runs (73 atoms): 26 to 43 s each on one H100.", "single points in our DFT code, with searches for lower electronic states, by r²SCAN+rVV10 (72 atoms): 230 s on 16 vCPUs (AMD EPYC).", "HSE06+rVV10 single point in our DFT code, started from r²SCAN+rVV10's, with searches for lower electronic states, 2 runs (1 to 72 atoms): 19 to 27 s each on one H200.", "r²SCAN+rVV10 relaxation of the solid metal in our DFT code (1 atoms): 24 s on 8 vCPUs (AMD EPYC)."]}